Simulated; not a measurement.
{"formula": "BaIrAl3", "space_group": "Pm-3m", "property": "Mössbauer parameters", "of": {"nucleus": "193Ir"}, "method": {"name": "r²SCAN", "program": "dft", "known_error": "In our tests its isomer shifts missed 7 measured ones by 0.12 mm/s on average, of a range of 2.5, but none was in an alloy."}, "notes": ["The parameters are for atoms at rest. They are calculated with harder PAW data than usual. Velocities are for the γ ray of 73 keV.", "The isomer shift is against Ir metal, from the density at the nucleus by a straight line that is fitted to the measured shifts of 7 sites. So few sites make the known error itself unsure, and five of them are complex ions, which we calculated in salts of our own choice.", "The values leave out spin–orbit coupling."], "caution": "The crystal's structure or ground state is in some doubt; see the notes after the results.", "values": {"sites": {"Ir": {"isomer_shift_mm_per_s": 0.61, "quadrupole_splitting_mm_per_s": 0}}}, "structure": {"cell": {"a": 4.834}, "sites": [["Ba", "1a", 0, 0, 0], ["Ir", "1b", 0.5, 0.5, 0.5], ["Al", "3c", 0, 0.5, 0.5]], "relaxed_in": "r²SCAN", "starting_structure": "a calculated one from the Alexandria database"}, "ground_state": {"method": "r²SCAN", "program": "dft", "energy_above_hull_meV_per_atom": 100, "magnetic_order": "none"}, "notes_on_the_results": {"notes": ["By Löwdin's projections, Ir's d orbitals hold 8.24 electrons. These counts move charge from anions to cations, so they compare only between sites with like neighbours, and to about 0.03 electron.", "The remaining notes are on the crystal's structure and ground state.", "Another structure of this formula, one from OQMD in space group Imma, lies 94 meV per atom below the crystal."]}, "run_times": {"this_property": ["r²SCAN single point with electric field gradients, 2 runs (5 atoms, 800 eV cutoff): 28 s (13×13×13 k-mesh) and 49 s (3,456 k-points) on 4 vCPUs (Intel Xeon).", "r²SCAN single point (5 atoms, 864 k-points): 8 s on 4 vCPUs (Intel Xeon).", "Together these used 5.7 vCPU-minutes."]}}